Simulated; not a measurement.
{"formula": "ZrTi2Pd9", "space_group": "P4/mmm", "property": "relaxed structure and formation energy", "method": {"name": "r²SCAN", "program": "dft", "known_error": "On alloys and other crystals with few anions or none in our tests, it missed measured formation enthalpies by 0.05 eV per atom and volumes by 1.5% on average. Its competing phases and elements may have used any of our builds. Put on one zero, their energies agreed within 0.13 meV per atom in nine of ten, but about one magnetic run in fifty ended in another state."}, "notes": ["A learned potential took the relaxation's first steps, and DFT finished it. No distortion of lower symmetry was looked for, except any that an order of spins or orbitals brings, so the crystal may be unstable against one.", "The hull is built from a list of measured and predicted phases of these elements, in the same method. Most of those were relaxed by a learned potential and then loosely by DFT, which in a few left the potential's cell as it was.", "In our tests the cohesive energies of 22 transition metals missed by 0.4 eV per atom on average, and a compound carries its elements' errors in proportion.", "The states at the Fermi level are averaged over about 0.1 eV.", "A label such as Pd1 counts that element's sites, in the structure's order.", "The formation energy is relative to ω-Zr (lower in r²SCAN than its usual form), ω-Ti (lower in r²SCAN than its usual form) and fcc Pd (ferromagnetic in r²SCAN, unlike the real metal; the moments lower that metal by about 10 meV per Pd atom)."], "structure": {"cell": {"a": 3.932, "c": 11.766}, "sites": [["Zr", "1a", 0, 0, 0], ["Ti", "2g", 0, 0, 0.337], ["Pd", "1c", 0.5, 0.5, 0], ["Pd", "2e", 0, 0.5, 0.5], ["Pd", "2h", 0.5, 0.5, 0.3363], ["Pd", "4i", 0, 0.5, 0.1727]], "relaxed_in": "r²SCAN", "before_relaxation": {"source": "a calculated one from the Alexandria database", "space_group": "P4/mmm", "cell": {"a": 3.967, "c": 11.875}, "sites": [["Zr", "1a", 0, 0, 0], ["Ti", "2g", 0, 0, 0.3371], ["Pd", "1c", 0.5, 0.5, 0], ["Pd", "2e", 0, 0.5, 0.5], ["Pd", "2h", 0.5, 0.5, 0.3362], ["Pd", "4i", 0, 0.5, 0.1728]]}}, "values": {"formation_energy_eV_per_atom": -0.705, "energy_above_hull_meV_per_atom": 16, "cohesive_energy_eV_per_atom": 5.04, "band_gap_eV": 0.0, "states_at_fermi_level_per_eV_per_atom": 0.3, "unenhanced_sommerfeld_coefficient_mJ_per_K2_per_mol_of_atoms": 0.7, "density_g_per_cm3": 10.45, "volume_Å3_per_atom": 15.16, "magnetic_order": "none", "list_of_orders": [{"order": "parallel spins (0.2 μB on Ti)", "energy_meV_per_magnetic_atom": -1.9}, {"order": "no moments", "energy_meV_per_magnetic_atom": 0}], "dimensions_of_bonding": 3, "is_polar": false, "nearest_neighbours_Å": {"Pd–Pd": 2.75, "Ti–Pd": 2.75, "Zr–Pd": 2.78}, "neighbours": {"Zr": "12 Pd (4 at 2.78 and 8 at 2.83 Å) [cuboctahedron]", "Ti": "12 Pd (4 at 2.75, 4 at 2.76 and 4 at 2.78 Å) [cuboctahedron]", "Pd1": "4 Zr at 2.78 Å and 8 Pd at 2.83 Å [cuboctahedron]", "Pd2": "4 Ti at 2.75 Å and 8 Pd (4 at 2.75 and 4 at 2.78 Å) [cuboctahedron]", "Pd3": "8 Pd at 2.75 Å and 4 Ti at 2.78 Å [cuboctahedron]", "Pd4": "8 Pd (2 at 2.75, 4 at 2.78 and 2 at 2.83 Å), 2 Ti at 2.76 Å and 2 Zr at 2.83 Å [cuboctahedron]"}, "shortest_distances_of_other_pairs_Å": {"Ti–Ti": 3.84, "Zr–Zr": 3.93, "Zr–Ti": 3.97}, "lowest_mixture_of_other_formulas": [{"formula": "TiPd3", "space_group": "P6_3/mmc", "share_of_atoms": 0.667, "formation_energy_eV_per_atom": -0.658, "structure_is_from": "the Materials Project"}, {"formula": "ZrPd3", "space_group": "P6_3/mmc", "share_of_atoms": 0.333, "formation_energy_eV_per_atom": -0.847, "structure_is_from": "the Materials Project"}], "energy_above_that_mixture_meV_per_atom": 16}, "notes_on_the_results": {"notes": ["Another structure of this formula, one built by analogy in space group R-3m, lies 2 meV per atom below the crystal, which counts as a tie, and has nearly the same volume.", "No state is clearly lower than this one, of those found from 14 collinear starts. The list's distances and energies, per Ti, are from rougher runs with fewer k-points, on the structure relaxed from parallel spins. With the two compared states relaxed and with the full k-points, the lowest of them lies 0.6 meV per Ti below this state, which is too little to count."]}, "run_times": {"relaxation_and_ground_state": ["The learned potential PET-MAD, first guess at the structure, which DFT may not use (12 atoms): 12 s on 4 vCPUs (AMD EPYC).", "r²SCAN single point, 11 runs (12 atoms): from 11 s (196 k-points, light settings) to 40 s (800 k-points) on 4 vCPUs (Intel Xeon), summing to 4.8 min.", "r²SCAN single point, 11 runs (24 atoms, spin-polarised): from 14 s (98 k-points, light settings) to 55 s (400 k-points) on 16 vCPUs, summing to 5.6 min.", "r²SCAN relaxation, 2 runs (12 atoms, 196 k-points, spin-polarised, 4 steps): 32 to 43 s each on 16 vCPUs (Intel Xeon).", "r²SCAN single point with band energies (12 atoms, 256 k-points, bands at 126 k-points): 19 s on 16 vCPUs (Intel Xeon).", "Together these used 2.2 vCPU-hours."]}}